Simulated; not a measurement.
{"formula": "TiIr2Al3", "space_group": "Pmc2_1", "property": "plasma frequency and Fermi velocity", "method": {"name": "r²SCAN", "program": "The DFT code and BoltzTraP2 26.3.1", "known_error": "In our tests on 28 metals, its plasma frequencies missed the measured ones by 13% in the median and were mostly too high, most of all in the magnets Fe and FeSn, at 1.7 and 2.6 times the measured."}, "notes": ["BoltzTraP2 interpolated the bands from 210 irreducible k-points. The sums over the Fermi surface are at 300 K, without spin–orbit coupling. The plasma frequency is Drude's, unscreened. All electrons are taken to have one mean free path λ, which isn't calculated. Correlations that make electrons heavier are left out."], "structure": {"cell": {"a": 4.061, "b": 7.862, "c": 5.662}, "sites": [["Ti", "2a", 0, 0.0946, 0], ["Ir", "2a", 0, 0.4082, 0.1929], ["Ir", "2b", 0.5, 0.0855, 0.7007], ["Al", "2a", 0, 0.2798, 0.5918], ["Al", "2b", 0.5, 0.2262, 0.2979], ["Al", "2b", 0.5, 0.4, 0.8841]], "relaxed_in": "r²SCAN", "starting_structure": "a calculated one from the Alexandria database"}, "values": {"plasma_frequency_eV": 2.84, "rms_fermi_velocity_1e5_m_per_s": 4.92, "resistivity_times_mean_free_path_1e-16_ohm_m2": 31.5, "lowest_plasma_frequency_eV": 1.11, "highest_plasma_frequency_eV": 4.33, "resistivity_times_mean_free_path_along_best_axis_1e-16_ohm_m2": 14.4, "resistivity_times_mean_free_path_along_worst_axis_1e-16_ohm_m2": 177}, "ground_state": {"method": "r²SCAN", "program": "dft", "energy_above_hull_meV_per_atom": 93, "magnetic_order": "none"}, "notes_on_the_results": {"notes": ["The plasma frequency is 4.33 eV along a, 2.06 along b and 1.11 along c, with a root mean square of 2.84. On their own k-mesh, these sums have 0.19 states per eV and atom at the Fermi level.", "The resistivity times λ is 14.4 × 10⁻¹⁶ Ω m² along a, 50.6 along b and 177 along c, with a harmonic mean of 31.5."]}, "run_times": {"this_property": ["r²SCAN single point with band energies, 3 runs (12 atoms, 240 k-points): from 11 s (bands at 84 k-points) to 23 s (bands at 320 k-points) on 16 vCPUs, summing to 47 s.", "BoltzTraP2, band interpolation and Boltzmann transport, 2 runs (12 atoms, 7 bands): 3 s (84 irreducible k-points) and 3 s (210 irreducible k-points) on 4 vCPUs (AMD EPYC).", "Together these used 13 vCPU-minutes."]}}